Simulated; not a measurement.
{"formula": "Ag2TeSeS2", "space_group": "Cc", "property": "surface energy and band edges", "of": {"face": "(0 2 1)", "terminations": ["half a plane of Ag, with S at 0.68 Å beneath it as cut", "Ag, with half a plane of Ag at 0.30 Å and 2 S at 1.09 Å beneath it as cut"]}, "method": {"name": "r²SCAN+rVV10 on a slab", "program": "dft"}, "notes": ["The cut isn't flat, but goes round some atoms.", "The cut breaks 7.9 Ag–S (2.49 to 2.75 Å) and 1.6 Ag–Se (2.61 to 2.66 Å) bonds per nm², for the two new faces together.", "The slab's two sides differ, so its energy and stress are their means, and any pair of numbers is in the order of the terminations.", "The slab is bare and stoichiometric. A learned potential (PET-OMat) chose its cut.", "The values leave out spin–orbit coupling.", "The remaining notes are on the crystal's structure and ground state.", "r²SCAN+rVV10 puts Cu's and Ag's filled d levels too high, so such a compound's gap is typically 0.6 to 1.1 eV too narrow, and can close."], "caution": "Some of these results are doubtful; see the notes after them.", "values": {"mean_surface_energy_J_per_m2": null, "ionisation_energy_eV": null, "electron_affinity_eV": null}, "structure": {"cell": {"a": 6.914, "b": 11.698, "c": 7.615, "beta": 113.77}, "sites": [["Ag", "4a", 0, 0.0663, 0], ["Ag", "4a", 0.0066, 0.2803, 0.4953], ["Te", "4a", 0.0223, 0.4003, 0.9991], ["Se", "4a", 0.2694, 0.116, 0.6681], ["S", "4a", 0.2272, 0.2358, 0.1386], ["S", "4a", 0.2601, 0.4576, 0.698]], "relaxed_in": "r²SCAN+rVV10", "starting_structure": "a calculated one from the Open Quantum Materials Database", "slab": {"atoms": 120, "thickness_A": 22.4, "surface_cell": {"a": 9.11, "b": 13.83, "gamma": 92.4}}}, "ground_state": {"method": "r²SCAN+rVV10", "program": "dft", "energy_above_hull_meV_per_atom": 4, "magnetic_order": "none"}, "notes_on_the_results": {"notes": ["As cut, the slab has an electric field inside, from a polar cut or from charge that passes between its sides, and it wasn't relaxed. Another termination of this face needn't have one. Such a field tilts a slab's levels, and makes its energy depend on its thickness. So its figures are unreliable, and none is given as a value."], "on_the_method": {"known_error": "None applies, since it gives no value."}}, "run_times": {"this_property": ["The learned potential PET-OMat, first guess at the structure, which DFT may not use (12 atoms): 11 s on 4 vCPUs (Intel Xeon).", "The learned potential PET-OMat, screening and relaxations of candidate slabs, 5 runs (at most 128 atoms): from 63 s (1 face) to 6.3 min (15 faces) on 16 vCPUs (AMD EPYC), summing to 13 min.", "r²SCAN+rVV10 single point, 27 runs: from 13 s (36 atoms, 9 k-points, cell with vacuum) to 7.7 min (120 atoms, 24 k-points, cell with vacuum) on 16 vCPUs (AMD EPYC), summing to 39 min.", "r²SCAN+rVV10 single point, 9 runs: from 16 s (12 atoms, 36 k-points) to 41 s (24 atoms, 9 k-points, cell with vacuum) on 4 vCPUs, summing to 4.3 min.", "r²SCAN+rVV10 relaxation in a fixed cell, 6 runs (cell with vacuum): from 30 s (36 atoms, 9 k-points, 7 steps) to 3.0 min (72 atoms, 6 k-points, 7 steps) on 16 vCPUs (AMD EPYC), summing to 6.1 min.", "r²SCAN+rVV10 single point with band energies, 3 runs (cell with vacuum): from 39 s (36 atoms, 9 k-points, bands at 20 k-points) to 2.8 min (72 atoms, 6 k-points, bands at 17 k-points) on 16 vCPUs (AMD EPYC), summing to 4.4 min.", "r²SCAN+rVV10 single point with band energies, 2 runs (12 atoms, bands at 1 k-point): 12 s (3×3×3 k-mesh) and 21 s (63 k-points) on 4 vCPUs (Intel Xeon).", "HSE06 single point with band energies (12 atoms, 63 k-points, bands at 4 k-points): 42 s on 16 vCPUs (AMD EPYC).", "HSE06 single point, 3 runs (cell with vacuum): from 37 s (24 atoms, 4 k-points) to 81 s (48 atoms, 2 k-points) on 16 vCPUs (AMD EPYC), summing to 2.6 min.", "Together these used 18 vCPU-hours.", "These runs were for 10 cuts of its faces together."]}}